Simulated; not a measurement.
{"formula": "CuScS2", "space_group": "C2/m", "property": "spin–orbit splittings at the band edges", "method": {"name": "r²SCAN with spin–orbit coupling", "program": "dft", "known_error": "In our tests on 11 semiconductors with no atom heavier than tellurium, r²SCAN's split-off energies were typically 5% under the measured ones (in Carrier and Wei, arXiv:cond-mat/0403409), while its gaps are usually too narrow, and its spin splittings have had only one test against measurement (Sakano et al., arXiv:1205.3005)."}, "notes": ["The bands, and so the gap, were made self-consistent with spin–orbit coupling, with no atom moved.", "The crystal has an inversion, which with time reversal keeps every level twofold, so no band's spins are split.", "Coordinates of k are in the reciprocal axes of the conventional cell.", "The remaining notes are on the crystal's structure and ground state.", "r²SCAN puts Cu's and Ag's filled d levels too high, so such a compound's gap is typically 0.6 to 1.1 eV too narrow, and can close."], "caution": "The crystal's structure or ground state is in some doubt; see the notes after the results.", "structure": {"cell": {"a": 12.903, "b": 3.701, "c": 6.491, "beta": 102.91}, "sites": [["Cu", "4i", 0.0454, 0, 0.1993], ["Sc", "4i", 0.2647, 0, 0.2538], ["S", "4i", 0.1316, 0, 0.8805], ["S", "4i", 0.3621, 0, 0.6422]], "relaxed_in": "r²SCAN", "starting_structure": "a calculated one from the Alexandria database"}, "values": {"r²SCAN_gap_without_the_coupling_eV": 0.95, "r²SCAN_gap_with_the_coupling_eV": 0.94, "valence_top_at": "Γ", "conduction_bottom_at": "near k = (0.84, 0.47, −0.52)", "valence_spin_splitting_meV": 0, "valence_spin_splitting_coefficient_α_eV_Å": 0, "conduction_spin_splitting_meV": 0, "conduction_spin_splitting_coefficient_α_eV_Å": 0}, "measured": ["Measured on ScCuS2 (P3m1): band gap 2.05 eV (powder, diffuse reflection spectroscopy)."], "ground_state": {"method": "r²SCAN", "program": "dft", "energy_above_hull_meV_per_atom": 28, "magnetic_order": "none"}, "notes_on_the_results": {"notes": ["Without the coupling, neither edge is a threefold level that lies clear of the other bands, so no split-off energy is given.", "The remaining notes are on the crystal's structure and ground state.", "The crystal lies 28 meV per atom above another structure of this formula, a measured one (COD 1527295) in space group P3m1."]}, "run_times": {"this_property": ["r²SCAN+SOC single point with band energies (8 atoms, 120 k-points, with a search for the band edges over many further k-points): 8 s on 16 vCPUs (AMD EPYC)."]}}